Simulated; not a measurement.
{"formula": "La3AuGeS7", "space_group": "P6_3", "property": "refractive index and optical absorption", "method": {"name": "r²SCAN by independent particles, moved to HSE06's gap, without excitons, local fields, phonons or spin–orbit coupling", "program": "dft", "known_error": "In our tests on 54 crystals with direct gaps over 1.2 eV, it missed the refractive index measured below the gap by 3% on average, while Abbe numbers were about a quarter too high, and absorption near the edge was often only half the measured."}, "notes": ["If p, d or f levels of Au form a band edge, spin–orbit coupling mixes them, which can brighten a weak or forbidden transition, though not one that parity forbids, and can shrink the spread between polarisations. r²SCAN misplaces the f levels of La, so the transitions from or to them are unreliable.", "The onsets share the error of HSE06's gap. In our tests on 150 semiconductors to which it gave 1 to 4 eV, HSE06 missed the measured gap by 0.3 eV on average, and was up to about 1 eV too narrow in ionic ones.", "The remaining notes are on the crystal's structure and ground state.", "The gap in r²SCAN is typically 20 to 30% too narrow, by our tests.", "With spin–orbit coupling a gap in r²SCAN is usually too narrow, so it needn't be nearer the real one than the gap without."], "caution": "Some of these results are doubtful; see the notes after them.", "values": {"refractive_index_at_long_wavelengths": 2.6, "electronic_permittivity": 6.78, "refractive_index_at_589_nm": 2.78, "refractive_index_at_589_nm_by_polarisation": {"across c": 2.8, "along c": 2.74}, "birefringence_at_long_wavelengths": 0.055, "birefringence_at_589_nm": 0.06, "abbe_number": 11, "onset_of_direct_absorption_at_1_per_μm_eV": 3.02, "onset_above_band_gap_eV": 0.35, "onset_of_direct_absorption_at_10_per_μm_eV": 3.32, "direct_absorption_at_589_nm_per_μm": 0, "efficiency_of_an_ideal_solar_cell_0.5_μm_thick_by_direct_absorption_percent": 4.5}, "structure": {"cell": {"a": 10.455, "c": 5.931}, "sites": [["La", "6c", 0.1245, 0.358, 0], ["Au", "2a", 0, 0, 0.4753], ["Ge", "2b", "1/3", "2/3", 0.5855], ["S", "2b", "1/3", "2/3", 0.2163], ["S", "6c", 0.0913, 0.2642, 0.486], ["S", "6c", 0.1104, 0.5874, 0.7353]], "relaxed_in": "r²SCAN", "starting_structure": "a guess, made by putting other elements into another crystal's structure, and relaxing or resizing it with learned potentials"}, "ground_state": {"method": "r²SCAN", "program": "dft", "energy_above_hull_meV_per_atom": 0, "magnetic_order": "none"}, "notes_on_the_results": {"notes": ["Every transition is moved up by 0.62 eV, which makes the least direct gap 2.76 eV, as in HSE06. The band gap in HSE06 is 2.67 eV, and without phonons nothing is absorbed between the two.", "The transition across r²SCAN's least direct gap, at K, is forbidden or nearly so: its Kane energy 2|p|²/m is under 0.01 eV. The first transition at that point whose mean Kane energy is 1 eV or more lies 0.84 eV higher.", "Some polarisation reaches 1 per μm at 3.01 eV, and at 3.20 eV all of them do, a spread of 0.19 eV. By axis, it is first reached at 3.01 eV across c and 3.20 eV along c.", "Up to 10 eV, the mean ε₂, smoothed, has peaks of 8.2 at 4.2 eV, 9.3 at 4.9 eV and 9.5 at 7.0 eV.", "Sunlight (AM1.5G) offers 4.3 mA/cm² above the band gap of 2.67 eV, of which a film 500 nm thick on a mirror, with no reflection at its front, absorbs 2.1 by direct transitions. With only the radiative loss of a perfect absorber with that gap, a film's efficiency would be 4.5%.", "Spin–orbit coupling, which is left out, narrows the least direct gap by 0.13 eV, and may move the onsets by as much. The Abbe number would be lower, with the edge so near to blue light."]}, "run_times": {"this_property": ["HSE06 single point with band energies (24 atoms, 36 k-points, bands at 4 k-points): 1.8 min on 32 vCPUs (AMD EPYC).", "r²SCAN single point with independent-particle optics, 2 runs (24 atoms, 45 k-points): 82 s (1 k-point for the optics, 113 empty bands) and 24 min (176 empty bands) on 4 vCPUs (AMD EPYC).", "Together these used 2.7 vCPU-hours."]}}